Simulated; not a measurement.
{"formula": "Co5Ni6Ir", "space_group": "Immm", "property": "orbital make-up of the electronic states", "method": {"name": "r²SCAN, with Löwdin's projections of the states", "program": "our DFT code", "known_error": "In our tests on 61 crystals, our DFT code and VASP agreed within 0.05 eV on a centre and 1 point on a share nine times in ten, but another choice of orbitals often changes a share by 10 to 60% of itself, and typically moves a centre by 0.1 eV, or by 0.3 for an early metal's d and 0.7 for a metal's p."}, "notes": ["Our DFT code projects the states on free atoms' orbitals, made orthogonal by Löwdin's method, and our own script averages over energy, so counts and shares are approximate.", "A shell's centre is the mean energy of the middle 80% of its filled states, over all its element's atoms, and its marks are the means around their 10% and 90% points. Its count includes its share of the bonds, so a formally empty shell has one too.", "Energies are from the Fermi level, and states are counted down to −12 eV. A shell may have gaps between its marks, so its centre is a mean and needn't be a level. Weight in a distant band can pull a mark far out, and the centre too.", "Densities of states are of both spins, and are converged to about 5%, except beside narrow peaks and in dips. Those at the Fermi level are averaged over about 0.1 eV, so beside a steep edge they take in its tail.", "The rest of the states lies in shells that aren't named, such as most elements' outer s, or in no orbital, as between the atoms. Most metals' empty p shells aren't projected on, so their neighbours' counts and shares take in part of that weight.", "These states are calculated without spin–orbit coupling, which would split Ir 5d.", "The remaining notes are on the crystal's structure and ground state.", "r²SCAN puts the magnetic metals Cr, Fe and Co too low in energy beside many of their compounds, so one that has been made can seem unstable, most of all where that element is among its competing phases.", "The magnetic orders were compared without spin–orbit coupling, which is strong on Ir, and can change which is lowest.", "r²SCAN can give a metal moments that are too large, or that the real one lacks, and can choose the wrong order."], "structure": {"cell": {"a": 3.495, "b": 7.285, "c": 10.399}, "sites": [["Co", "2a", 0, 0, 0], ["Co", "4i", 0, 0, 0.3269], ["Co", "4j", 0.5, 0, 0.164], ["Ni", "4h", 0, 0.2546, 0.5], ["Ni", "8l", 0, 0.2476, 0.1679], ["Ir", "2d", 0.5, 0, 0.5]], "relaxed_in": "r²SCAN", "starting_structure": "a calculated one from the Alexandria database"}, "values": {"filled_shells": {"Co 3d": {"electrons_per_atom": 7.7, "centre_eV": -3.01, "lower_mark_eV": -5.1, "upper_mark_eV": -0.9}, "Ni 3d": {"electrons_per_atom": 8.8, "centre_eV": -2.4, "lower_mark_eV": -4.5, "upper_mark_eV": -0.9}, "Ir 5d": {"electrons_per_atom": 8.1, "centre_eV": -3.68, "lower_mark_eV": -5.9, "upper_mark_eV": -0.8}}, "states_at_the_fermi_level_per_eV_per_atom": 0.63, "mean_states_per_eV_per_atom_in_ranges_from_the_fermi_level": {"−1.5 to 0 eV": 1.31, "−0.3 to 0 eV": 0.74, "0 to 0.3 eV": 0.72, "0 to 1.5 eV": 0.96}, "shares_at_the_fermi_level_percent": {"Co 3d": 43, "Ni 3d": 35, "Ir 5d": 7, "the rest": 14}, "states_at_the_fermi_level_per_eV_per_atom_of_its_element": {"Co 3d": 0.66, "Ni 3d": 0.45, "Ir 5d": 0.56}}, "ground_state": {"method": "r²SCAN", "program": "our DFT code", "energy_above_hull_meV_per_atom": 15, "magnetic_order": "ferromagnetic"}, "notes_on_the_results": {"notes": ["Within 1.5 eV of the Fermi level the density of states, per eV and atom and averaged over about 0.1 eV, is highest (2.55) at the lower end of that range. Within 1.5 eV of the Fermi level it is lowest (0.35) at the upper end of that range."]}, "run_times": {"this_property": ["Our DFT code, r²SCAN single point with density of states (12 atoms, 11×11×11 k-mesh, 21×21×21 k-mesh for the density of states, spin-polarised): 2.6 min on 16 vCPUs (AMD EPYC)."]}}